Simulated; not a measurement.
{"formula": "LiNbO2", "space_group": "R3m", "property": "phonon spectrum", "method": {"name": "harmonic phonons by finite displacements in r²SCAN", "program": "The DFT code for the forces and phonopy 4.13 for the interpolation, with our own scripts for the force constants and sums", "known_error": "In our tests of r²SCAN on insulators without moments, the highest optical frequency at Γ, without any longitudinal shift, was typically 1.3% from the measured one (91 crystals) and the entropy at 298 K 1.2% (62), with nine in ten within about 6 and 4%, but one soft polar mode was 30% too low."}, "notes": ["The force constants are from frozen waves at 8 distinct wavevectors, on a superlattice that is at least 11 Å across.", "The LO–TO splitting is from Born charges and ε∞ found by perturbation theory with r²SCAN.", "The optical frequencies at Γ are without the shift of the longitudinal modes.", "The sums over the modes are given whether or not the crystal survives to each temperature, and leave out anharmonicity and thermal expansion.", "An instability between the calculated wavevectors could be missed, as could a weak one to a uniform strain.", "The Debye temperature is that of a Debye spectrum with the same mean frequency, and can lie far from the usual one, which rests on the sound waves.", "The dispersion's lines are in the reciprocal axes of the conventional cell, and run from Γ up to the wave that doubles the primitive cell. A point with * is interpolated, which is least sure for the lowest branches, and can make a real mode imaginary. At ζ = 0 the longitudinal modes have their shift for that direction.", "Wavevectors q are in the reciprocal axes of the conventional cell.", "The remaining notes are on the crystal's structure and ground state.", "The gap in r²SCAN is typically 20 to 30% too narrow, by our tests."], "values": {"has_imaginary_modes": false, "highest_frequency_cm-1": 729, "optical_frequencies_at_gamma_cm-1": [190, 190, 419, 419, 444, 448, 448, 635, 637], "highest_longitudinal_frequency_at_gamma_cm-1": 729, "frequencies_at_zone_boundary_cm-1": {"q = (0, 0, 3/2)": [46, 46, 147, 188, 188, 413, 413, 453, 453, 518, 687, 717], "q = (0, 1/2, 1)": [231, 256, 258, 359, 375, 406, 429, 448, 482, 499, 541, 552], "q = (1/2, 0, 1/2)": [233, 234, 254, 344, 395, 417, 435, 442, 464, 499, 528, 576]}, "dispersion_cm-1": {"(ζ, 0, 0)": {"ζ = 0": [0, 0, 0, 190, 215, 419, 419, 444, 448, 523, 635, 637], "ζ = 3/8*": [204, 225, 233, 330, 365, 419, 433, 447, 474, 487, 527, 597], "ζ = 3/4": [156, 163, 221, 261, 306, 421, 424, 453, 460, 494, 542, 635], "ζ = 9/8*": [99, 125, 148, 195, 238, 416, 428, 440, 454, 534, 576, 676], "ζ = 3/2": [231, 256, 258, 359, 375, 406, 429, 448, 482, 499, 541, 552]}, "(ζ, ζ, 0)": {"ζ = 0": [0, 0, 0, 190, 215, 419, 419, 444, 448, 523, 635, 637], "ζ = 1/6*": [151, 200, 233, 288, 313, 421, 436, 455, 468, 476, 552, 608], "ζ = 1/4": [222, 280, 284, 333, 358, 413, 450, 458, 473, 481, 498, 571], "ζ = 1/3*": [251, 311, 322, 342, 354, 403, 456, 464, 473, 483, 494, 531], "ζ = 1/2": [231, 256, 258, 359, 375, 406, 429, 448, 482, 499, 541, 552]}, "(0, 0, ζ)": {"ζ = 0": [0, 0, 0, 190, 190, 419, 419, 448, 448, 582, 636, 729], "ζ = 3/8*": [17, 17, 53, 190, 190, 418, 418, 449, 449, 570, 647, 728], "ζ = 3/4*": [32, 32, 101, 189, 189, 416, 416, 451, 451, 546, 665, 725], "ζ = 9/8*": [42, 42, 135, 189, 189, 413, 413, 453, 453, 526, 680, 720], "ζ = 3/2": [46, 46, 147, 188, 188, 413, 413, 453, 453, 518, 687, 717]}}, "density_of_states": {"bin_width_cm-1": 40, "percent_of_modes": [0, 1, 1, 2, 4, 9, 8, 5, 8, 3, 15, 18, 10, 7, 4, 2, 1, 0, 0]}, "mean_frequency_cm-1": 390, "mean_frequency_by_element_cm-1": {"Li": 334, "Nb": 293, "O": 466}, "debye_temperature_of_the_mean_frequency_K": 748, "widest_gap_cm-1": 6, "branch_groups": [{"branches": 5, "range_cm-1": [0, 395], "kinetic_energy_percent": {"Nb": 49, "Li": 39, "O": 12}}, {"branches": 7, "range_cm-1": [401, 729], "kinetic_energy_percent": {"O": 77, "Li": 15}}], "zero_point_energy_meV_per_atom": 72.5, "vibrational_free_energy_meV_per_atom": {"50 K": 72, "100 K": 72, "200 K": 67, "298 K": 55, "600 K": -16, "1000 K": -165}, "vibrational_entropy_J_per_K_mol_atoms": {"50 K": 0.3, "100 K": 2.0, "200 K": 8.2, "298 K": 14.7, "600 K": 29.5, "1000 K": 41.6}, "isochoric_heat_capacity_J_per_K_mol_atoms": {"50 K": 0.9, "100 K": 4.8, "200 K": 13.7, "298 K": 18.5, "600 K": 23.0, "1000 K": 24.2}, "isochoric_specific_heat_at_298_K_J_per_g_K": 0.561, "mean_on_site_force_constant_N_per_m": {"Li": 49, "Nb": 555, "O": 214}, "rms_displacement_along_one_axis_at_298_K_Å": {"Li": 0.12, "Nb": 0.048, "O": 0.065}, "rms_displacement_along_one_axis_at_0_K_Å": {"Li": 0.09, "Nb": 0.028, "O": 0.05}, "rms_displacement_by_axis_at_298_K_Å": {"Li": {"c": 0.097, "perpendicular to c": 0.13}, "Nb": {"c": 0.053, "perpendicular to c": 0.045}, "O": {"c": 0.066, "perpendicular to c": 0.065}}}, "structure": {"cell": {"a": 2.896, "c": 15.904}, "sites": [["Li", "3a", 0, 0, 0], ["Nb", "3a", 0, 0, 0.1717], ["O", "3a", 0, 0, 0.4216], ["O", "3a", 0, 0, 0.5889]], "relaxed_in": "r²SCAN", "starting_structure": "a calculated one from the Alexandria database"}, "ground_state": {"method": "r²SCAN", "program": "dft", "energy_above_hull_meV_per_atom": 26, "magnetic_order": "none"}, "notes_on_the_results": {"notes": ["The zone's boundary is listed only where a wave doubles the cell. The softest mode there has 73% of its kinetic energy on Nb and 22% on O, and moves the atoms mostly perpendicular to c.", "The remaining notes are on the crystal's structure and ground state.", "The crystal lies 26 meV per atom above another structure of this formula, a measured one (COD 1008671) in space group P6_3/mmc."]}, "run_times": {"this_property": ["r²SCAN single point, 29 runs: from 8 s (4 atoms, 800 k-points) to 27 s (8 atoms, 400 k-points) on 4 vCPUs (AMD EPYC), summing to 9.6 min.", "r²SCAN single point, 28 runs (16 atoms, 200 k-points): 8 to 17 s each on 16 vCPUs (AMD EPYC), summing to 6.2 min.", "r²SCAN DFPT permittivity and Born charges with their ground state (4 atoms, 400 k-points, further k-points of its own for the field's response): 17 s on 4 vCPUs (AMD EPYC).", "phonopy, phonon spectrum and thermal properties from given force constants (4 atoms): 2 s on 4 vCPUs (AMD EPYC).", "phonopy, phonon density of states from given force constants (4 atoms): 2 s on 4 vCPUs (AMD EPYC).", "phonopy, phonon dispersion from given force constants (4 atoms): 1 s on 4 vCPUs (AMD EPYC).", "Together these used 2.3 vCPU-hours."]}}